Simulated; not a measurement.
{"formula": "C12H34Cl6O14Tb2", "space_group": "P-1", "property": "band gap", "method": {"name": "HSE06, without phonons or spin–orbit coupling", "program": "our DFT code", "known_error": "In our tests on crystals of molecules or rare-gas atoms, HSE06's gap was 2 to 4.6 eV narrower than our G₀W₀'s and 3.8 narrower than one measured band gap, though 0.3 above one edge of absorption."}, "notes": ["Real 4f levels can lie within the gap, and absorb light below it.", "Coordinates of k are in the reciprocal axes of the conventional cell.", "The remaining notes are on the crystal's structure and ground state.", "Tb is calculated as trivalent, with its 4f electrons held in the core, so their moment and levels are left out. Its PAW file is pslibrary's, regenerated with an added f projector that was set by agreement with VASP."], "values": {"band_gap_eV": 6.94, "gap_type": "indirect, but nearly direct", "valence_top_at": "zone-boundary point k = (0, 0, 0.5)", "conduction_bottom_at": "Γ", "least_direct_gap_eV": 6.96, "least_direct_gap_at": "Γ"}, "structure": {"cell": {"a": 7.009, "b": 8.627, "c": 12.328, "alpha": 70.52, "beta": 77.24, "gamma": 66.94}, "sites": [["Tb", "2i", 0.129, 0.4096, 0.222], ["H", "2i", 0.0355, 0.9518, 0.3397], ["H", "2i", 0.0681, 0.6999, 0.3294], ["H", "2i", 0.0455, 0.0119, 0.1036], ["H", "2i", 0.0855, 0.7075, 0.8967], ["H", "2i", 0.138, 0.764, 0.5902], ["H", "2i", 0.1814, 0.3235, 0.5151], ["H", "2i", 0.2449, 0.1044, 0.0446], ["H", "2i", 0.2793, 0.0589, 0.4065], ["H", "2i", 0.2817, 0.5989, 0.4646], ["H", "2i", 0.3432, 0.4484, 0.6036], ["H", "2i", 0.3267, 0.9135, 0.7977], ["H", "2i", 0.3778, 0.8231, 0.1801], ["H", "2i", 0.376, 0.9981, 0.8984], ["H", "2i", 0.4761, 0.7063, 0.6702], ["H", "2i", 0.478, 0.5303, 0.7631], ["H", "2i", 0.4968, 0.3068, 0.0463], ["H", "2i", 0.5189, 0.877, 0.3185], ["C", "2i", 0.084, 0.4421, 0.542], ["C", "2i", 0.1455, 0.0674, 0.1231], ["C", "2i", 0.2175, 0.5381, 0.5497], ["C", "2i", 0.2771, 0.9311, 0.2167], ["C", "2i", 0.4179, 0.9909, 0.2598], ["C", "2i", 0.4484, 0.9227, 0.835], ["O", "2i", 0.0121, 0.6049, 0.3423], ["O", "2i", 0.0164, 0.2223, 0.1595], ["O", "2i", 0.0801, 0.67, 0.605], ["O", "2i", 0.1535, 0.8588, 0.3141], ["O", "2i", 0.2921, 0.1169, 0.3222], ["O", "2i", 0.4167, 0.2495, 0.1117], ["O", "2i", 0.4308, 0.4066, 0.2873], ["Cl", "2i", 0.2247, 0.6709, 0.0575], ["Cl", "2i", 0.2509, 0.4029, 0.8534], ["Cl", "2i", 0.2667, 0.9395, 0.5733]], "relaxed_in": "r²SCAN+rVV10", "starting_structure": "a measured one from the Crystallography Open Database"}, "ground_state": {"method": "r²SCAN+rVV10", "program": "our DFT code", "energy_above_hull_meV_per_atom": 134, "band_gap_eV": 5.9, "magnetic_order_without_4f_moments": "none"}, "notes_on_the_results": {"notes": ["At their nearest, the two edges' k-points lie 0.27 Å⁻¹ apart.", "The remaining notes are on the crystal's structure and ground state.", "Tb's filled 4f level can really lie above the anions' bands, and narrow the gap greatly. Tb₂O₃'s measured optical gap is 3.8 eV (quoted by Gillen et al., arXiv:1208.0503), while in our test HSE06 gave 5.1 with Tb's 4f shell frozen."]}, "run_times": {"this_property": ["Our DFT code, HSE06 single point with band energies (68 atoms, 12 k-points, bands at 7 k-points): 5.7 min on 32 vCPUs (AMD EPYC)."]}}